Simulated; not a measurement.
{"formula": "Ca4La2As3O2", "space_group": "I4/mmm", "property": "plasma frequency and Fermi velocity", "method": {"name": "r²SCAN", "program": "The DFT code and BoltzTraP2 26.3.1", "known_error": "In our tests on 28 metals, its plasma frequencies missed the measured ones by 13% in the median and were mostly too high, most of all in the magnets Fe and FeSn, at 1.7 and 2.6 times the measured."}, "notes": ["BoltzTraP2 interpolated the bands from 218 irreducible k-points. The sums over the Fermi surface are at 300 K, without spin–orbit coupling. The plasma frequency is Drude's, unscreened. All electrons are taken to have one mean free path λ, which isn't calculated. Correlations that make electrons heavier are left out."], "caution": "Some of these results are doubtful; see the notes after them.", "structure": {"cell": {"a": 4.562, "c": 24.432}, "sites": [["Ca", "8g", 0, 0.5, 0.0792], ["La", "4e", 0, 0, 0.3048], ["As", "2a", 0, 0, 0], ["As", "4e", 0, 0, 0.1743], ["O", "4e", 0, 0, 0.4021]], "relaxed_in": "r²SCAN", "starting_structure": "a calculated one from the Alexandria database"}, "values": {"plasma_frequency_eV": 2.07, "rms_fermi_velocity_1e5_m_per_s": 3.64, "resistivity_times_mean_free_path_1e-16_ohm_m2": 44.8, "lowest_plasma_frequency_eV": 0.13, "highest_plasma_frequency_eV": 2.53, "resistivity_times_mean_free_path_along_best_axis_1e-16_ohm_m2": 29.9, "resistivity_times_mean_free_path_along_worst_axis_1e-16_ohm_m2": null}, "ground_state": {"method": "r²SCAN", "program": "dft", "energy_above_hull_meV_per_atom": 28, "magnetic_order": "none"}, "notes_on_the_results": {"notes": ["The plasma frequency is 2.53 eV in the ab plane and 0.13 along c, with a root mean square of 2.07. On their own k-mesh, these sums have 0.28 states per eV and atom at the Fermi level.", "The resistivity times λ is 29.9 × 10⁻¹⁶ Ω m² in the ab plane and 8200 along c, with a harmonic mean of 44.8. A product of over 999 isn't given as a value, since it is only rough, and the k-mesh's noise can make it far too low.", "A plasma frequency under 0.2 eV may be mostly the k-mesh's noise."]}, "run_times": {"this_property": ["r²SCAN single point with band energies (11 atoms, 243 k-points, bands at 40 k-points): 23 s on 4 vCPUs (AMD EPYC).", "r²SCAN single point with band energies, 4 runs (11 atoms, 243 k-points): from 11 s (bands at 87 k-points) to 21 s (bands at 320 k-points) on 16 vCPUs (AMD EPYC), summing to 62 s.", "BoltzTraP2, band interpolation and Boltzmann transport, 3 runs (11 atoms, 3 bands): from 2 s (40 irreducible k-points) to 2 s (218 irreducible k-points) on 4 vCPUs (AMD EPYC), summing to 6 s.", "Together these used 18 vCPU-minutes."]}}